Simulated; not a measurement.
{"formula": "Ca2MgO3", "space_group": "P-3m1", "property": "point defect", "of": {"defect": "Mg on Ca's site"}, "method": {"name": "r²SCAN supercell at one k-point, searched from several starting structures in PBEsol, corrected for its size, and set against HSE06's band edges", "program": "VASP 6.6.1, with our DFT code for the band edges and the permittivity, and pydefect 0.10.1 for the correction", "known_error": "This sort of defect wasn't checked systematically, but donors' levels deeper than 0.1 eV were 0.4 eV from measured ones on average, and anion vacancies' 0.6 eV; formation energies were 0.5 eV off for Schottky and Frenkel pairs, nearly all in halides, and a like calculation of neutral oxygen vacancies was 0.8 eV off."}, "notes": ["Charges from +2 to −2 were calculated, in a supercell of 54 atoms whose images lie 9.8 Å apart. There, at one mean-value k-point, away from Γ, VASP relaxed 15 defect structures with PBEsol, and then, with r²SCAN, the best at each charge that the defect held. A relaxation stops, often at its first step in the second functional, once it is predicted to gain under 4 meV more in the first or 8 meV in the second, and that gain is counted. One that runs out of steps may have up to 50 meV left. The size correction (after Kumagai and Oba) uses a static permittivity of 13.2 to 13.9 by axis.", "An electron that might trap itself beside it wasn't sought. Only the nearest neighbours are listed, so longer bonds may be left out. HSE06 often makes so wide a gap too narrow, by a few tenths of an eV or, in the widest, by over 2 eV, so levels may lie further from one edge or both than is given, and one just inside the true gap may be missed. The edges' error also passes into the formation energies of charged states, and of those with a shallow or localised carrier.", "The remaining notes are on the crystal's structure and ground state.", "The gap in r²SCAN is typically 20 to 30% too narrow, by our tests."], "caution": "Some of these results are doubtful; see the notes after them.", "structure": {"cell": {"a": 3.257, "c": 7.999}, "sites": [["Ca", "2d", "1/3", "2/3", 0.323], ["Mg", "1a", 0, 0, 0], ["O", "1b", 0, 0, 0.5], ["O", "2d", "1/3", "2/3", 0.8536]], "relaxed_in": "r²SCAN", "starting_structure": "a calculated one from the Open Quantum Materials Database"}, "values": {"host_band_gap_eV": 5.73, "stable_charges": [0], "transition_levels": [], "formation_energy_with_fermi_level_at_valence_band_top_eV": {"0": 0.28}, "formation_energy_with_fermi_level_in_mid_gap_eV": 0.28, "growth_for_these_energies": {"favours_the_defect": "most", "chemical_potentials_from_elements_at_0_K_eV": {"Mg": 0.0, "Ca": -0.49}, "in_equilibrium_with": ["the phases into which the crystal would decompose, in its place", "solid CaO from the Materials Project", "solid MgO from the Materials Project"]}}, "ground_state": {"method": "r²SCAN", "program": "our DFT code", "energy_above_hull_meV_per_atom": 80, "magnetic_order": "none"}, "notes_on_the_results": {"notes": ["Aligned by the mean electrostatic potential, HSE06's valence-band top lies 0.76 eV below r²SCAN's, and its conduction-band bottom 0.38 eV above r²SCAN's, whose gap is 4.59 eV with the supercell's settings. Unless it is said below, a deep level stays put while those edges move, so its depth changes by that edge's shift.", "At a charge of 0, it has 6 O at 2.23 Å, where Ca had 6 O at 2.35 Å. At a charge of +1 the defect has the localised hole. It is shared by two O, which close from 3.07 to 2.61 Å and hold 44% and 42% of its orbital.", "These energies put the crystal 80 meV per atom above its competing phases of other formulas, so it is taken as level with them, which narrows the chemical potentials' range or fixes them.", "The following capture's numbers are only for information, and aren't settled, since the energy of one of its two charges isn't. At a charge of +1 the defect can capture an electron from the conduction-band bottom, which frees 5.19 eV. The atoms then move, by 2.2 amu^½ Å in mass-weighted distance, and give 1.29 eV to phonons, so the emission peaks at 3.90 eV. Of that relaxation, 0.46 eV is the correction for the cell's size, mostly for the ions' polarisation beyond it. The motion and its forces are only those within the cell. By the forces that set off that motion, the phonons' mean energy is 54 meV, and so the Huang–Rhys factor is 24. That makes the band 0.62 eV wide at half its height in the cold, and 0.70 eV at 300 K. The two states' parabolas cross 3.0 eV up, which is the classical barrier to capture without light. Any error in HSE06's gap passes into these energies.", "A hole traps itself beside it by 0.54 eV, and in the perfect crystal by 0.40 eV, so the defect hardly binds it, and the energy and levels at a charge of +1 aren't counted.", "These numbers aren't settled, and are only for information. With the Fermi level at the valence-band top, the formation energy came out at 0.88 eV at a charge of +2 and −0.25 eV at +1. A localised carrier's energy is from an orbital of the distorted cell without it, and moves with its band edge from r²SCAN to HSE06. Counted from the valence-band top, the runs put the level (+1/0) at 0.54 eV.", "O₂ is taken as no richer than at 1000 K and 1 bar, and all else is at 0 K. No growth is in equilibrium with so unstable a crystal. Its own atoms' chemical potentials are on average 0.08 eV higher than those that are used, and one element's may be many times that, which would shift the formation energies, but not the levels."]}, "run_times": {"this_property": ["Our DFT code, r²SCAN single point (6 atoms, 144 k-points): 2 s on 4 vCPUs (Intel Xeon 6975P-C).", "Our DFT code, HSE06 single point with band energies (6 atoms, 72 k-points, bands at 1 k-point): 7 s on 16 vCPUs (AMD EPYC).", "Our DFT code, r²SCAN single point with band energies (6 atoms, 243 k-points, bands at 4 k-points): 4 s on 4 vCPUs (Intel Xeon 6975P-C).", "Our DFT code, r²SCAN DFPT Γ-point phonons, permittivity and Born charges with their ground state (6 atoms, 144 k-points, further k-points of its own for the field's response): 19 s on 4 vCPUs (AMD EPYC).", "pydefect, finite-size charge corrections, 18 runs: 2 to 4 s each on 4 vCPUs, summing to 44 s.", "Its runs, timed or not, include those on the perfect crystal, and any on an element, but not those behind its hull of competing phases."]}}